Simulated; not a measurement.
{"material": "amorphous SiO₂/largely crystalline HfO₂ with an oxide layer of 75% Ra and 25% Y", "family": "dipole layers between amorphous silica and largely crystalline hafnia", "design": {"dopant": "Ra", "codopant": "Y", "share": 25}, "added_cations_1e14_per_cm2": {"Ra": 5.44, "Y": 1.81}, "method": "Learned potentials made this structure. NEP89 quenched the two films, and PET-MAD relaxed them, and then, with every mass set to 25 u, melted the middle of the stack at 5000 K, held it at 3200 K for 4.5 ps, cooled it to 1400 K in 9 ps and then to 100 K, and relaxed it. r²SCAN at 500 eV (PAW, Γ point, dipole correction) then relaxed it for up to 12 steps, towards 0.12 eV/Å. Atoms tagged 0 stayed where the potentials put them, and those tagged 2 moved as one body. The undoped stacks' and crystalline oxides' values were calculated beforehand in the DFT code, with the same PAW files. A threshold shift is the vacuum step of a blank, which is the same stack with a layer of HfO₂, less this stack's.", "check_against_measurements": "This method missed its check: for six elements, differences between mean shifts were 0.32 V off, where 0.25 was allowed and predicting no change gives 0.44. That supports a large change's direction, and not its size. The other quantities are unchecked. No measured shift was compared for Ra. Measured with Y alone, in other stacks: −0.14 V for 0.1 nm of its oxide, and −0.22 V for 0.7 nm (Zheng et al., IEEE Transactions on Electron Devices, 2022).", "limits": "There is no silicon channel, gate metal or fixed charge, and the layer was put at the interface by hand. The potentials have no explicit long-range electrostatics. PET-MAD's energies favour large dipoles more than r²SCAN's do, so it probably exaggerates differences between layers. The slab's free faces can set its gap. The melt's height is fixed by an assumed volume for each oxide, which the added thickness mostly repeats.", "note": "This is one small glass. Its step scatters from glass to glass by 0.6 to 1.2 V, depending on the layer, so only the mean of many is a prediction. A state's shares are as the DFT code divides it among the atoms, and another division would give other shares.", "zero_of_the_shifts": "The blank only adds HfO₂ to HfO₂, which should shift nothing, yet its vacuum step lies 0.26 ± 0.05 V from that of the stack with no layer, for an unknown cause. So the zero of these shifts is unsure by about that much, and those from the blank were mostly more negative than the measured ones.", "threshold_shift_of_all_cells_V": {"mean": -0.952, "standard_error": 0.089, "cells": 128, "mean_from_the_stack_with_no_layer": -0.687}, "r2SCAN": {"vacuum_step_hafnia_less_silica_eV": -0.591, "slab_gap_eV": 3.831, "highest_filled_state_shares": {"Si": 0.0, "O": 0.94, "Hf": 0.03, "Ra": 0.01, "Y": 0.01}, "lowest_empty_state_shares": {"Si": 0.01, "O": 0.46, "Hf": 0.49, "Ra": 0.04, "Y": 0.0}, "threshold_shift_V": -0.937, "largest_force_left_eV_per_angstrom": 0.106, "dopants": {"Ra": {"effective_coordination_number": 6.35, "oxygen_bond_angstrom": 2.841, "share_of_its_oxygens_on_Si": 0.5, "share_of_its_oxygens_on_Hf": 0.66}, "Y": {"effective_coordination_number": 5.14, "oxygen_bond_angstrom": 2.245, "share_of_its_oxygens_on_Si": 0.58, "share_of_its_oxygens_on_Hf": 0.5}}, "Si_O_Si_bridges": 41, "oxygens_on_one_Si": 14, "O_O_bonds": 0}, "structure_from_the_learned_potentials": {"cell_angstrom": [10.5, 10.5, 30.0], "elements": "Si O O O O O O O O O Si O Si O O Si Si Si O O O O Si O O O O O Si O O Si O O O Si Si O O O O O O O O Si O Si O O Si Si Si O Si Si Si Si O O Si O O Si O O O Si O O Si O O O Hf Hf Hf O O Hf Hf O O O O Hf O O O Hf O O Hf O O O Hf O O Hf Hf Hf O Hf O O O O Hf O Hf O O O Hf Hf O O O O Hf O Hf O Hf O O O O Hf O O O O O O O Hf O O O O Hf Hf O O O Ra O Ra Ra O Ra Ra O O O Y O Y Ra", "tags": "10111111100010110000100100100100111111000100100010111111100011001100011121121111111122221112121212122121122122222111212221212212122211211121122211111111111111111", "positions_angstrom": [[6.28, 7.245, 14.392], [1.604, 3.578, 8.667], [8.868, 1.721, 9.726], [3.177, 3.991, 10.816], [0.133, 9.101, 16.978], [8.302, 9.612, 9.81], [5.119, 2.094, 10.137], [3.913, 6.811, 10.577], [5.188, 10.408, 11.661], [5.848, 6.997, 9.03], [1.526, 3.075, 7.134], [8.261, 9.441, 5.402], [9.273, 7.442, 13.215], [1.726, 1.472, 7.068], [5.026, 2.718, 12.386], [9.163, 8.284, 10.269], [8.939, 3.014, 6.049], [4.393, 4.19, 7.076], [9.164, 0.213, 7.526], [5.529, 4.785, 6.017], [1.438, 2.148, 10.732], [5.599, 0.946, 6.231], [9.341, 0.075, 5.908], [1.606, 0.614, 12.8], [7.541, 5.536, 7.587], [2.897, 3.779, 6.47], [3.37, 7.484, 17.671], [0.413, 10.182, 5.646], [8.28, 0.438, 8.846], [0.723, 4.673, 11.029], [4.138, 5.215, 8.308], [7.196, 8.347, 6.035], [8.878, 3.684, 11.691], [9.371, 8.342, 11.875], [9.848, 1.321, 12.121], [8.701, 2.11, 11.273], [1.23, 9.19, 9.469], [5.915, 5.656, 14.627], [1.435, 9.415, 7.886], [3.192, 10.084, 5.998], [8.231, 4.339, 5.345], [7.745, 7.284, 13.616], [5.116, 2.912, 7.772], [6.744, 0.899, 8.561], [8.284, 6.965, 9.863], [7.1, 5.345, 6.027], [7.702, 2.66, 7.072], [7.386, 6.855, 8.531], [0.434, 10.392, 10.251], [7.171, 6.848, 5.347], [10.208, 4.473, 12.306], [4.78, 5.898, 9.628], [4.687, 3.446, 10.914], [10.106, 8.212, 14.403], [0.807, 0.875, 11.451], [0.676, 8.846, 15.477], [5.688, 1.387, 11.499], [1.708, 10.411, 6.63], [7.702, 8.119, 7.564], [9.097, 1.572, 5.257], [2.321, 6.797, 16.627], [2.019, 7.871, 15.381], [4.488, 10.1, 8.227], [6.295, 1.896, 7.369], [0.085, 8.027, 9.554], [0.348, 3.576, 13.47], [5.653, 8.899, 6.052], [4.717, 10.113, 6.618], [10.487, 3.394, 6.56], [5.566, 4.743, 10.524], [1.689, 3.626, 10.25], [2.538, 9.016, 10.341], [4.662, 5.926, 24.743], [8.203, 1.336, 19.287], [2.778, 0.972, 20.502], [6.101, 9.429, 23.216], [1.004, 4.261, 16.864], [10.304, 1.8, 18.074], [1.03, 0.053, 19.707], [2.116, 4.266, 20.551], [10.098, 1.395, 19.987], [0.904, 6.37, 17.271], [6.33, 2.416, 21.105], [6.146, 7.932, 18.849], [2.22, 5.928, 24.692], [0.851, 2.428, 23.211], [9.913, 9.428, 24.743], [4.986, 0.679, 22.925], [6.401, 5.783, 21.085], [8.326, 4.808, 20.823], [3.874, 10.207, 17.006], [10.235, 7.678, 22.928], [8.502, 3.089, 18.103], [4.987, 7.677, 22.929], [4.928, 1.858, 15.531], [10.236, 4.179, 22.927], [4.924, 1.703, 17.469], [2.22, 2.428, 24.684], [6.003, 9.36, 21.166], [8.767, 4.176, 24.32], [6.104, 2.428, 23.221], [7.275, 7.863, 20.531], [9.913, 5.927, 24.742], [4.487, 9.106, 18.566], [9.152, 1.276, 14.946], [4.986, 4.176, 22.928], [2.262, 0.675, 22.729], [4.907, 3.477, 18.381], [0.852, 5.929, 23.217], [2.221, 9.431, 24.689], [3.514, 4.175, 24.317], [7.472, 2.43, 24.699], [7.514, 4.173, 22.736], [5.773, 0.285, 18.795], [5.207, 4.006, 20.259], [0.393, 1.652, 14.3], [7.514, 0.683, 22.736], [0.889, 5.716, 21.134], [7.513, 7.677, 22.735], [4.662, 9.427, 24.74], [3.514, 0.676, 24.314], [1.536, 4.021, 18.656], [6.101, 5.926, 23.218], [1.231, 10.346, 15.154], [3.516, 7.676, 24.318], [7.471, 9.431, 24.689], [3.077, 1.508, 18.596], [2.264, 4.179, 22.73], [3.696, 2.75, 20.861], [8.766, 7.677, 24.319], [9.915, 2.426, 24.74], [10.235, 0.677, 22.925], [7.268, 1.594, 11.829], [8.838, 6.592, 20.227], [4.662, 2.425, 24.743], [8.443, 9.51, 20.288], [7.04, 2.255, 17.076], [6.907, 0.536, 20.526], [7.472, 5.929, 24.691], [9.478, 3.399, 20.053], [3.425, 9.59, 20.105], [2.264, 7.677, 22.734], [0.851, 9.428, 23.215], [8.767, 0.677, 24.319], [6.453, 8.041, 15.793], [1.118, 2.315, 21.068], [5.078, 7.879, 13.497], [3.323, 6.065, 13.165], [2.766, 5.369, 15.972], [8.015, 9.971, 16.725], [0.703, 7.751, 19.58], [9.893, 5.954, 12.903], [5.584, 5.822, 17.28], [3.96, 10.24, 14.233], [7.259, 4.344, 19.173], [9.504, 4.185, 16.781], [1.4, 2.452, 15.88], [1.542, 0.634, 17.35], [3.726, 5.326, 20.178], [4.582, 8.986, 10.009], [7.044, 3.148, 14.526]]}, "structure_after_r2SCAN": {"cell_angstrom": [10.5, 10.5, 30.0], "elements": "Si O O O O O O O O O Si O Si O O Si Si Si O O O O Si O O O O O Si O O Si O O O Si Si O O O O O O O O Si O Si O O Si Si Si O Si Si Si Si O O Si O O Si O O O Si O O Si O O O Hf Hf Hf O O Hf Hf O O O O Hf O O O Hf O O Hf O O O Hf O O Hf Hf Hf O Hf O O O O Hf O Hf O O O Hf Hf O O O O Hf O Hf O Hf O O O O Hf O O O O O O O Hf O O O O Hf Hf O O O Ra O Ra Ra O Ra Ra O O O Y O Y Ra", "tags": "10111111100010110000100100100100111111000100100010111111100011001100011121121111111122221112121212122121122122222111212221212212122211211121122211111111111111111", "positions_angstrom": [[5.964, 7.087, 14.217], [1.604, 3.578, 8.667], [8.827, 1.748, 9.696], [3.106, 4.014, 10.817], [-0.099, 8.887, 16.972], [8.286, 9.602, 9.795], [4.993, 2.08, 10.116], [3.824, 6.829, 10.497], [5.066, 10.415, 11.705], [5.848, 6.997, 9.03], [1.526, 3.075, 7.134], [8.261, 9.441, 5.402], [8.988, 7.326, 13.185], [1.726, 1.472, 7.068], [4.943, 2.736, 12.363], [9.133, 8.274, 10.287], [8.939, 3.014, 6.049], [4.393, 4.19, 7.076], [9.164, 0.213, 7.526], [5.529, 4.785, 6.017], [1.406, 2.13, 10.742], [5.599, 0.946, 6.231], [9.341, 0.075, 5.908], [1.464, 0.526, 12.77], [7.541, 5.536, 7.587], [2.897, 3.779, 6.47], [2.958, 7.219, 17.59], [0.413, 10.182, 5.646], [8.28, 0.438, 8.846], [0.626, 4.616, 11.067], [4.138, 5.215, 8.308], [7.196, 8.347, 6.035], [8.736, 3.662, 11.665], [9.238, 8.291, 11.897], [9.738, 1.29, 12.062], [8.584, 2.096, 11.246], [1.188, 9.22, 9.468], [5.577, 5.509, 14.477], [1.435, 9.415, 7.886], [3.192, 10.084, 5.998], [8.231, 4.339, 5.345], [7.437, 7.101, 13.428], [5.116, 2.912, 7.772], [6.744, 0.899, 8.561], [8.297, 6.94, 9.841], [7.1, 5.345, 6.027], [7.702, 2.66, 7.072], [7.386, 6.855, 8.531], [0.346, 10.434, 10.167], [7.171, 6.848, 5.347], [10.064, 4.406, 12.323], [4.752, 5.918, 9.623], [4.615, 3.452, 10.89], [9.671, 8.076, 14.47], [0.718, 0.861, 11.418], [0.352, 8.65, 15.442], [5.558, 1.385, 11.493], [1.708, 10.411, 6.63], [7.702, 8.119, 7.564], [9.097, 1.572, 5.257], [1.919, 6.55, 16.531], [1.654, 7.63, 15.28], [4.488, 10.1, 8.227], [6.295, 1.896, 7.369], [0.073, 8.035, 9.595], [0.159, 3.488, 13.494], [5.653, 8.899, 6.052], [4.717, 10.113, 6.618], [10.487, 3.394, 6.56], [5.51, 4.738, 10.507], [1.62, 3.614, 10.263], [2.482, 9.118, 10.36], [4.254, 5.562, 24.68], [7.798, 1.0, 19.269], [2.387, 0.624, 20.437], [5.693, 9.065, 23.154], [0.598, 4.03, 16.787], [9.884, 1.426, 18.04], [0.648, -0.3, 19.691], [1.703, 3.917, 20.48], [9.695, 1.019, 19.953], [0.488, 6.122, 17.146], [5.91, 2.058, 21.046], [5.777, 7.591, 18.754], [1.812, 5.564, 24.629], [0.442, 2.064, 23.149], [9.505, 9.064, 24.68], [4.578, 0.315, 22.863], [6.0, 5.436, 21.033], [7.925, 4.462, 20.753], [3.508, 9.945, 16.942], [9.827, 7.314, 22.866], [8.122, 2.736, 18.071], [4.579, 7.313, 22.867], [4.56, 1.633, 15.459], [9.828, 3.815, 22.864], [4.57, 1.392, 17.374], [1.812, 2.064, 24.622], [5.617, 8.988, 21.113], [8.359, 3.812, 24.258], [5.696, 2.064, 23.159], [6.884, 7.501, 20.438], [9.505, 5.563, 24.68], [4.117, 8.788, 18.465], [8.873, 1.106, 14.805], [4.578, 3.812, 22.866], [1.854, 0.311, 22.667], [4.513, 3.158, 18.296], [0.444, 5.564, 23.154], [1.812, 9.067, 24.627], [3.106, 3.811, 24.255], [7.063, 2.066, 24.636], [7.106, 3.809, 22.673], [5.408, -0.055, 18.716], [4.794, 3.663, 20.176], [0.133, 1.474, 14.25], [7.106, 0.319, 22.674], [0.486, 5.343, 21.089], [7.105, 7.313, 22.672], [4.253, 9.063, 24.678], [3.106, 0.312, 24.252], [1.084, 3.741, 18.581], [5.693, 5.562, 23.156], [0.899, 10.132, 15.062], [3.107, 7.312, 24.256], [7.063, 9.067, 24.627], [2.693, 1.206, 18.564], [1.856, 3.815, 22.668], [3.294, 2.414, 20.813], [8.358, 7.313, 24.256], [9.507, 2.062, 24.678], [9.827, 0.313, 22.862], [7.153, 1.556, 11.762], [8.442, 6.237, 20.149], [4.254, 2.061, 24.681], [8.046, 9.154, 20.212], [6.684, 1.89, 17.037], [6.486, 0.18, 20.449], [7.063, 5.565, 24.629], [9.076, 3.037, 20.027], [3.073, 9.265, 20.012], [1.856, 7.313, 22.672], [0.443, 9.064, 23.152], [8.359, 0.313, 24.257], [6.095, 7.901, 15.608], [0.717, 1.966, 21.005], [4.811, 7.707, 13.261], [3.104, 5.791, 13.15], [2.409, 5.137, 15.891], [7.713, 9.695, 16.734], [0.352, 7.429, 19.546], [9.728, 5.89, 12.888], [5.18, 5.506, 17.135], [3.652, 9.962, 14.186], [6.873, 4.013, 19.098], [9.098, 3.863, 16.74], [1.048, 2.221, 15.892], [1.179, 0.377, 17.292], [3.318, 4.972, 20.112], [4.518, 8.975, 10.064], [6.804, 2.943, 14.56]]}, "run_times": ["melt and quench of 2 cells with the learned potential PET-MAD, 64 runs (161 atoms): 4,298 to 8,013 s each on 4 vCPUs (AMD EPYC).", "r²SCAN relaxation, 128 runs (161 atoms): 317 to 2,439 s each on 16 vCPUs (AMD EPYC, Intel Xeon).", "HSE06 single point, 4 runs (161 atoms): 705 to 939 s each on 16 vCPUs (AMD EPYC, Intel Xeon)."]}